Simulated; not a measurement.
{"formula": "KZr2Se6", "space_group": "Immm", "property": "plasma frequency and Fermi velocity", "method": {"name": "r²SCAN+rVV10", "program": "The DFT code and BoltzTraP2 26.3.1", "known_error": "In our tests on 28 metals, its plasma frequencies missed the measured ones by 13% in the median and were mostly too high, most of all in the magnets Fe and FeSn, at 1.7 and 2.6 times the measured."}, "notes": ["BoltzTraP2 interpolated the bands from 1163 irreducible k-points. The sums over the Fermi surface are at 300 K, without spin–orbit coupling. The plasma frequency is Drude's, unscreened. All electrons are taken to have one mean free path λ, which isn't calculated. Correlations that make electrons heavier are left out."], "caution": "Some of these results are doubtful; see the notes after them.", "values": {"plasma_frequency_eV": 4.42, "rms_fermi_velocity_1e5_m_per_s": 15.8, "resistivity_times_mean_free_path_1e-16_ohm_m2": 40.3, "lowest_plasma_frequency_eV": 0.13, "highest_plasma_frequency_eV": 7.65, "resistivity_times_mean_free_path_along_best_axis_1e-16_ohm_m2": 13.5, "resistivity_times_mean_free_path_along_worst_axis_1e-16_ohm_m2": null}, "structure": {"cell": {"a": 3.777, "b": 5.336, "c": 22.134}, "sites": [["K", "2a", 0, 0, 0], ["Zr", "4i", 0, 0, 0.1811], ["Se", "4j", 0.5, 0, 0.2704], ["Se", "8l", 0, 0.2518, 0.3896]], "relaxed_in": "r²SCAN+rVV10", "starting_structure": "a calculated one, made by putting other elements into a structure from the Materials Project or the Crystallography Open Database and relaxing it with the learned potential PET-OMat"}, "ground_state": {"method": "r²SCAN+rVV10", "program": "dft", "energy_above_hull_meV_per_atom": 0, "magnetic_order": "none"}, "notes_on_the_results": {"notes": ["The plasma frequency is 7.65 eV along b, 0.40 along a and 0.13 along c, with a root mean square of 4.42. On their own k-mesh, these sums have 0.074 states per eV and atom at the Fermi level.", "The resistivity times λ is 13.5 × 10⁻¹⁶ Ω m² along b, 3100 along a and 16000 along c, with a harmonic mean of 40.3. A product of over 999 isn't given as a value, since it is only rough, and the k-mesh's noise can make it far too low.", "A plasma frequency under 0.2 eV may be mostly the k-mesh's noise.", "Its free electrons move almost only along one direction. Such a metal often opens a gap by a Peierls distortion, which needs a larger cell or less symmetry than the relaxation allows."]}, "run_times": {"this_property": ["r²SCAN+rVV10 single point with band energies, 7 runs (9 atoms, 192 k-points): from 8 s (bands at 76 k-points) to 34 s (bands at 1,163 k-points) on 16 vCPUs (Intel Xeon), summing to 2.6 min.", "BoltzTraP2, band interpolation and Boltzmann transport, 4 runs (9 atoms, 2 bands): from 4 s (76 irreducible k-points) to 7 s (1,163 irreducible k-points) on 4 vCPUs (AMD EPYC), summing to 19 s.", "Together these used 42 vCPU-minutes."]}}